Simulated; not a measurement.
{"formula": "ScZrCoCu", "space_group": "F-43m", "property": "orbital make-up of the electronic states", "method": {"name": "r²SCAN, with Löwdin's projections of the states", "program": "our DFT code", "known_error": "In our tests on 61 crystals, our DFT code and VASP agreed within 0.05 eV on a centre and 1 point on a share nine times in ten, but another choice of orbitals often changes a share by 10 to 60% of itself, and typically moves a centre by 0.1 eV, or by 0.3 for an early metal's d and 0.7 for a metal's p."}, "notes": ["Our DFT code projects the states on free atoms' orbitals, made orthogonal by Löwdin's method, and our own script averages over energy, so counts and shares are approximate.", "A shell's centre is the mean energy of the middle 80% of its filled states, over all its element's atoms, and its marks are the means around their 10% and 90% points. Its count includes its share of the bonds, so a formally empty shell has one too.", "Energies are from the Fermi level, and states are counted down to −12 eV, or −17 for Sc 3d and Zr 4d. A shell may have gaps between its marks, so its centre is a mean and needn't be a level. Weight in a distant band can pull a mark far out, and the centre too.", "Densities of states are of both spins, and are converged to about 5%, except beside narrow peaks and in dips. Those at the Fermi level are averaged over about 0.1 eV, so beside a steep edge they take in its tail.", "The rest of the states lies in shells that aren't named, such as most elements' outer s, or in no orbital, as between the atoms. Most metals' empty p shells aren't projected on, so their neighbours' counts and shares take in part of that weight.", "The d shell of Sc is wide enough to take in part of the neighbours' states, so its weight in the filled states and at the Fermi level can be too high.", "The remaining notes are on the crystal's structure and ground state.", "r²SCAN puts the magnetic metals Cr, Fe and Co too low in energy beside many of their compounds, so one that has been made can seem unstable, most of all where that element is among its competing phases.", "r²SCAN can give a metal moments that are too large, or that the real one lacks, and can choose the wrong order."], "structure": {"cell": {"a": 6.424}, "sites": [["Sc", "4a", 0, 0, 0], ["Zr", "4b", 0.5, 0.5, 0.5], ["Co", "4c", 0.25, 0.25, 0.25], ["Cu", "4d", 0.75, 0.75, 0.75]], "relaxed_in": "r²SCAN", "starting_structure": "a calculated one from the Alexandria database"}, "values": {"filled_shells": {"Sc 3d": {"electrons_per_atom": 1.9, "centre_eV": -1.95, "lower_mark_eV": -4.0, "upper_mark_eV": -0.3}, "Zr 4d": {"electrons_per_atom": 3.3, "centre_eV": -2.1, "lower_mark_eV": -4.1, "upper_mark_eV": -0.4}, "Co 3d": {"electrons_per_atom": 7.8, "centre_eV": -2.14, "lower_mark_eV": -3.4, "upper_mark_eV": -1.1}, "Cu 3d": {"electrons_per_atom": 9.6, "centre_eV": -3.43, "lower_mark_eV": -3.9, "upper_mark_eV": -2.4}}, "states_at_the_fermi_level_per_eV_per_atom": 0.59, "mean_states_per_eV_per_atom_in_ranges_from_the_fermi_level": {"−1.5 to 0 eV": 0.81, "−0.3 to 0 eV": 0.64, "0 to 0.3 eV": 0.62, "0 to 1.5 eV": 0.78}, "shares_at_the_fermi_level_percent": {"Zr 4d": 34, "Sc 3d": 24, "Co 3d": 11, "Cu 3d": 6, "the rest": 25}, "states_at_the_fermi_level_per_eV_per_atom_of_its_element": {"Sc 3d": 0.57, "Zr 4d": 0.82, "Co 3d": 0.25, "Cu 3d": 0.15}}, "ground_state": {"method": "r²SCAN", "program": "our DFT code", "energy_above_hull_meV_per_atom": 55, "magnetic_order": "ferromagnetic"}, "notes_on_the_results": {"notes": ["Within 1.5 eV of the Fermi level the density of states, per eV and atom and averaged over about 0.1 eV, is highest (1.63) at the lower end of that range. Within 1.5 eV of the Fermi level it is lowest (0.56) at −0.85 eV."]}, "run_times": {"this_property": ["Our DFT code, r²SCAN single point with density of states (4 atoms, 10×10×10 k-mesh, 18×18×18 k-mesh for the density of states, spin-polarised): 58 s on 4 vCPUs (AMD EPYC)."]}}